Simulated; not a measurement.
{"formula": "Ni2Si", "space_group": "P6_3/mmc", "property": "band gap", "method": {"name": "HSE06, without phonons or spin–orbit coupling", "program": "dft", "known_error": "In our tests HSE06 closed several narrow gaps, of up to 0.3 eV, and an optical one of 0.75 eV. A zero can also be false where the real crystal has a lower symmetry."}, "notes": ["The remaining notes are on the crystal's structure and ground state.", "A real form can lie above another if it is made at high pressure or temperature. DFT can also misrank two forms, as r²SCAN puts rutile above anatase, and hcp Co above bcc."], "values": {"band_gap_eV": 0.0}, "measured": ["Measured on Ni2Si (Pnma): band gap 0 eV (metallic, no gap)."], "structure": {"cell": {"a": 3.87, "c": 4.926}, "sites": [["Ni", "2a", 0, 0, 0], ["Ni", "2c", "1/3", "2/3", 0.25], ["Si", "2d", "1/3", "2/3", 0.75]], "relaxed_in": "r²SCAN", "starting_structure": "a calculated one from the Materials Project"}, "ground_state": {"method": "r²SCAN", "program": "dft", "energy_above_hull_meV_per_atom": 50, "band_gap_eV": 0.0, "magnetic_order": "none"}, "notes_on_the_results": {"notes": ["The remaining notes are on the crystal's structure and ground state.", "The crystal lies 50 meV per atom above another structure of this formula, a measured one (COD 2310985) in space group Pnma."]}, "run_times": {"this_property": ["HSE06 single point with band energies (6 atoms, 294 k-points, bands at 5 k-points): 32 s on 16 vCPUs (AMD EPYC)."]}}